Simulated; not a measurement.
{"material": "amorphous Si₆₄N₂₆C₁₀ at 2.445 g/cm³", "nominal_atomic_percent": {"C": 10.0, "N": 26.0, "Si": 64.0}, "how_its_cells_were_made": "Learned potentials (NEPs) cooled 6 melts of about 100 atoms (starting temperature 3300 to 4200 K) at 7.3 to 33 K/ps, at the stated density. Of several coolings of each, the amorphous one of lowest energy was annealed by the learned potential PET-MAD. The amorphous ones were 2 from NEP89 and 4 from the NEP fitted to PBEsol. VASP, in r²SCAN+rVV10 without spin, then relaxed each glass's atoms at 0 K. Springs hindered gas molecules from forming while it was hot. The density is an input. So fast a quench leaves far more dangling bonds than a real film has, and the composition may really crystallise or unmix.", "cell": "Number 6 of 6. One cell's values scatter about the glass's.", "atoms_in_the_cell": {"C": 10, "N": 26, "Si": 64}, "structure": {"method": "A learned potential's quench, last relaxed in r²SCAN+rVV10 by our DFT code.", "cubic_cell_side_angstrom": 11.572, "positions_angstrom": {"C": [[11.26, 5.83, 3.28], [7.32, 11.55, 9.57], [3.14, 9.13, 3.64], [8.84, 5.64, 7.71], [9.31, 4.25, 2.09], [2.99, 6.72, 6.08], [0.96, 2.63, 11.42], [1.49, 0.29, 5.99], [6.26, 4.8, 9.36], [9.15, 5.06, 10.68]], "N": [[9.92, 7.69, 4.92], [11.28, 9.98, 6.17], [6.47, 6.41, 0.34], [11.06, 6.31, 0.76], [6.76, 4.04, 6.53], [6.57, 4.84, 2.71], [7.48, 0.38, 4.0], [0.33, 10.57, 3.5], [11.35, 6.26, 9.26], [2.44, 6.3, 2.32], [8.01, 0.89, 6.85], [5.52, 1.9, 7.85], [8.61, 9.98, 5.59], [0.82, 8.41, 1.82], [9.57, 2.33, 0.01], [7.0, 3.48, 0.33], [8.38, 6.97, 2.48], [8.39, 5.32, 4.69], [8.02, 3.02, 8.66], [0.09, 6.11, 6.45], [1.01, 7.98, 4.55], [9.74, 8.07, 7.58], [11.15, 1.18, 1.92], [10.16, 0.8, 5.02], [9.43, 3.23, 6.25], [5.22, 6.91, 2.93]], "Si": [[6.8, 0.72, 8.05], [9.03, 2.17, 7.56], [6.43, 3.4, 8.13], [8.13, 7.36, 7.81], [10.42, 9.01, 10.4], [6.38, 1.97, 1.06], [9.13, 11.11, 9.88], [3.27, 6.39, 10.48], [1.75, 5.85, 7.07], [3.68, 7.66, 2.45], [11.38, 6.79, 4.84], [8.37, 4.61, 6.25], [2.59, 10.06, 10.84], [6.92, 10.03, 1.08], [5.24, 4.37, 5.74], [10.74, 1.14, 8.71], [11.32, 11.08, 1.97], [4.65, 6.4, 6.68], [4.17, 2.41, 6.73], [8.22, 4.71, 9.2], [6.2, 0.15, 11.07], [9.91, 8.98, 6.12], [1.35, 10.07, 6.82], [6.15, 8.17, 6.76], [5.09, 5.18, 3.5], [10.67, 2.54, 5.25], [3.75, 0.57, 11.02], [8.47, 7.05, 4.25], [6.14, 8.11, 11.44], [5.16, 6.27, 8.94], [10.99, 2.45, 10.6], [7.26, 9.01, 4.93], [2.51, 8.29, 5.36], [9.21, 10.51, 0.72], [1.12, 9.33, 9.11], [10.39, 6.36, 10.72], [0.63, 9.57, 0.5], [1.42, 6.93, 9.12], [3.74, 4.37, 0.02], [10.96, 3.93, 3.05], [8.0, 4.15, 3.37], [9.83, 6.01, 2.03], [6.52, 8.2, 9.15], [1.26, 9.12, 3.33], [11.52, 11.27, 5.05], [3.17, 4.67, 2.31], [8.56, 0.12, 5.38], [7.79, 1.75, 2.95], [8.74, 3.81, 0.36], [6.03, 4.75, 11.22], [9.52, 1.27, 1.37], [6.46, 10.59, 3.42], [2.3, 3.32, 7.96], [0.76, 6.67, 1.97], [3.04, 0.96, 5.06], [2.55, 2.67, 10.44], [2.64, 2.4, 3.03], [0.75, 1.78, 6.94], [10.51, 6.46, 7.73], [6.73, 6.42, 2.04], [4.09, 10.86, 3.56], [3.85, 8.3, 0.16], [0.72, 2.5, 1.7], [4.12, 1.09, 1.75]]}}, "density": {"method": "It's an input.", "g_per_cm3": 2.45}, "pressure": {"method": "The static pressure at that density, in r²SCAN+rVV10 by our DFT code.", "known_error": "It was within 1.5 GPa of VASP's in 19 films. It depends on the quench, and isn't a prediction of a deposited film's stress.", "gpa": -3.1}, "thermal_conductivity": {"method": "Calculated by the harmonic theory of Allen and Feldman, in r²SCAN+rVV10 without spin, by our plane-wave PAW DFT code. That relaxed the cell's atoms again at its volume, to 0.003 eV/Å, and found its force constants by perturbation theory, at 500 eV and the k-point (¼, ¼, ¼). They were interpolated to 4×4×4 wavevectors. The long-ranged forces of the Born charges are left out in this cell, where the filled and empty levels at that k-point, which may be a defect's, lie within 0.5 eV, and the levels there are smeared by 0.05 eV. A mode's diffusivity sums its couplings to the others by the heat flux, and we gave that sum's delta function a Gaussian's standard deviation of 1.4 meV, which is four spacings of the lower half of the modes. The modes have Bose–Einstein statistics, and the structure is frozen at every temperature. Anharmonicity, the long free paths of sound waves, any electrons' heat and a film's interfaces are left out.", "known_error": "It failed its check, and can read far too low. For 17 films of silicon nitride, silicon and carbon at room temperature, it gave a median 0.7 of the measured value, and 0.4 to 1.0 for eight in ten. It told them apart no better than one constant does. Hydrogenated silicon came out at a third of the measured value, and a bulk diamond-like carbon at under a tenth. Three carbon films read 0.8 to 1.5 at room temperature, and 0.4 to 0.9 at 100 K.", "cautions": ["Some of these results are doubtful; see the notes after them."], "at_300_k_w_per_m_k": 0.846, "along_x_y_and_z_at_300_k_w_per_m_k": [0.845, 0.788, 0.904], "by_temperature_w_per_m_k": {"100 K": 0.418, "150 K": 0.602, "200 K": 0.719, "250 K": 0.795, "300 K": 0.846, "400 K": 0.906, "500 K": 0.938, "600 K": 0.957}, "notes_on_the_results": {"cautions": ["In this cell, halving or doubling the Gaussian changes the value at 100 K by 16%."]}}, "run_times": ["r²SCAN+rVV10 relaxation, perturbation theory and Allen–Feldman sums in our DFT code (100 atoms): 572 s on 16 vCPUs (AMD EPYC)."]}